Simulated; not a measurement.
{"formula": "La5Sn3S", "space_group": "P6_3/mcm", "property": "Mössbauer parameters", "of": {"nucleus": "119Sn"}, "method": {"name": "r²SCAN", "program": "dft", "known_error": "In our tests its isomer shifts missed 27 measured ones by 0.12 mm/s on average, and its splittings were typically a quarter off, and too large for tin(II)."}, "notes": ["The parameters are for atoms at rest. Velocities are for the γ ray of 23.87 keV. The splitting has the sign of eQVzz, for the excited level's tabulated quadrupole moment Q of −132 mb (Stone, IAEA, INDC(NDS)-0833, 2021).", "The hyperfine field rests on the calculated magnetic order, leaves out its orbital and dipolar parts, and isn't given as a value. At Sb in Pd₂MnSb it was 15% too large (Phys. Rev. C 13, OSTI 7362589).", "The isomer shift is against CaSnO₃ or SnO₂, from the density at the nucleus by a straight line that is fitted to the measured shifts of 27 sites. How well it ranks similar crystals hasn't been tested.", "Spin–orbit coupling is left out, which can move the gradients at and beside Sn. In our tests it moved some heavy elements' by next to nothing, and Bi's in Bi₂Se₃ by over half.", "The gradients are those of the magnetic state, whose order, uneven filling of the orbitals or slight distortion can give a site a gradient or an asymmetry that the structure's symmetry forbids."], "caution": "The crystal's structure or ground state is in some doubt; see the notes after the results.", "structure": {"cell": {"a": 9.593, "c": 7.131}, "sites": [["La", "4d", "1/3", "2/3", 0], ["La", "6g", 0.2452, 0, 0.25], ["Sn", "6g", 0.6042, 0, 0.25], ["S", "2b", 0, 0, 0]], "relaxed_in": "r²SCAN", "starting_structure": "a guess, made by putting other elements into another crystal's structure, and relaxing or resizing it with learned potentials"}, "values": {"sites": {"Sn": {"isomer_shift_mm_per_s": 1.9, "quadrupole_splitting_mm_per_s": -0.88, "Vzz_1e21_V_per_m2": 10.6, "asymmetry": 0.16, "Vzz_axis": "along c", "contact_hyperfine_field_T": null}}}, "ground_state": {"method": "r²SCAN", "program": "dft", "energy_above_hull_meV_per_atom": 0, "magnetic_order": "ferromagnetic"}, "notes_on_the_results": {"notes": ["At Sn the calculation gives a contact hyperfine field of −4.9 T, counted as positive along the crystal's net spin moment.", "By Löwdin's projections, Sn's valence shell holds 1.42 s and 3.19 p electrons, of which the p orbital along the axis of Vzz holds 1.02 electrons, and the two across it 1.09 each on average. These counts move charge from anions to cations, so they compare only between sites with like neighbours, and to about 0.03 electron. In our tests an imbalance of under 0.2 electron followed the gradient poorly. In a few test crystals an s electron was worth about +3.6 mm/s of shift, and a p electron −0.4.", "The remaining notes are on the crystal's structure and ground state.", "DFT often gives a metal weak moments that the real one lacks, so this one's may not be real."]}, "run_times": {"this_property": ["r²SCAN single point with electric field gradients, 2 runs (18 atoms, spin-polarised): 45 s (189 k-points) and 80 s (441 k-points) on 16 vCPUs (AMD EPYC).", "r²SCAN single point (18 atoms, 189 k-points, spin-polarised): 61 s on 16 vCPUs (AMD EPYC).", "Together these used 50 vCPU-minutes."]}}